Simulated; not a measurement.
{"formula": "Sc5GeO5", "space_group": "C2/m", "property": "electric field gradients and quadrupole couplings", "method": {"name": "r²SCAN", "program": "dft", "known_error": "In our tests on 74 crystals, 83 quadrupole couplings of various elements lay typically 10% from the measured ones, and within 25% four times in five, though small ones can be far off."}, "notes": ["The gradients are for atoms at rest. Vzz is the tensor's principal value of largest size. A coupling is the size of eQVzz/h, for the isotope's tabulated quadrupole moment Q (Stone, IAEA, INDC(NDS)-0833, 2021). A site's number counts its element's sites in the structure's order."], "caution": "Some of these results are doubtful; see the notes after them.", "structure": {"cell": {"a": 11.037, "b": 4.78, "c": 6.783, "beta": 117.21}, "sites": [["Sc", "2a", 0, 0, 0], ["Sc", "4i", 0.2736, 0, 0.6627], ["Sc", "4i", 0.3517, 0, 0.2007], ["Ge", "2b", 0, 0.5, 0], ["O", "2d", 0, 0.5, 0.5], ["O", "4i", 0.1698, 0, 0.8443], ["O", "4i", 0.2028, 0, 0.3207]], "relaxed_in": "r²SCAN", "starting_structure": "a guess, made by putting other elements into a known structure and scaling its cell"}, "values": {"sites": {"Sc1": {"Vzz_1e21_V_per_m2": -8.48, "asymmetry": 0.67, "Vzz_axis": "along b (towards a neighbouring Ge)", "isotope": "45Sc", "quadrupole_coupling_size_MHz": 45.1, "highest_NQR_line_MHz": 9.21}, "Sc2": {"Vzz_1e21_V_per_m2": -6.96, "asymmetry": 0.29, "Vzz_axis": "towards a neighbouring O", "isotope": "45Sc", "quadrupole_coupling_size_MHz": 37.0, "highest_NQR_line_MHz": 7.86}, "Sc3": {"Vzz_1e21_V_per_m2": 6.62, "asymmetry": 0.48, "Vzz_axis": "along b", "isotope": "45Sc", "quadrupole_coupling_size_MHz": 35.2, "highest_NQR_line_MHz": 7.36}, "Ge": {"Vzz_1e21_V_per_m2": 1.62, "asymmetry": 0.88, "isotope": "73Ge", "quadrupole_coupling_size_MHz": 7.7, "highest_NQR_line_MHz": 1.2}, "O1": {"Vzz_1e21_V_per_m2": -3.23, "asymmetry": 0.57, "isotope": "17O", "quadrupole_coupling_size_MHz": 2.0, "highest_NQR_line_MHz": 0.567}, "O2": {"Vzz_1e21_V_per_m2": 2.47, "asymmetry": 0.63, "isotope": "17O", "quadrupole_coupling_size_MHz": 1.53, "highest_NQR_line_MHz": 0.43}, "O3": {"Vzz_1e21_V_per_m2": 3.19, "asymmetry": 0.1, "isotope": "17O", "quadrupole_coupling_size_MHz": 1.98, "highest_NQR_line_MHz": 0.592}}}, "ground_state": {"method": "r²SCAN", "program": "dft", "energy_above_hull_meV_per_atom": 437, "magnetic_order": "none"}, "notes_on_the_results": {"notes": ["At Ge, O1, O2 and O3, a coarser mesh of k-points may change the gradient by up to a quarter, or by 0.04 × 10²¹ V/m² where it is small.", "Where the asymmetry is near 1, Vzz's sign and axis say little.", "The remaining notes are on the crystal's structure and ground state.", "The crystal's relaxation moved far from the starting structure."]}, "run_times": {"this_property": ["r²SCAN single point with electric field gradients, 2 runs (11 atoms): 8 s (576 k-points) and 15 s (1,350 k-points) on 16 vCPUs (AMD EPYC)."]}}